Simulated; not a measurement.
{"formula": "Ca2AlNbO6", "space_group": "I4/m", "property": "Bader charges", "method": {"name": "r²SCAN, with Bader's analysis of the density", "program": "our DFT code", "known_error": "In our tests on over 100 crystals, our DFT code's and VASP's mean charges of an element differed by 0.01 e in the median, and by about 0.3 e at most, in perchlorates, where our DFT code's match a calculation with all the electrons."}, "notes": ["A Bader charge is not an oxidation state: in a salt it's usually smaller, and in an alloy it also counts how the atoms share the space.", "Our own script averages the atoms' charges, and gives any maximum of the density on a bond between two like atoms of a non-metal or metalloid to those atoms.", "The remaining notes are on the crystal's structure and ground state.", "In a wide-gap oxide of Ti, V, Nb, Ta, Mo or W, the gap in r²SCAN is typically 0 to 15% below the measured edge of absorption, by our tests."], "structure": {"cell": {"a": 5.359, "c": 7.725}, "sites": [["Ca", "4d", 0, 0.5, 0.25], ["Al", "2a", 0, 0, 0], ["Nb", "2b", 0, 0, 0.5], ["O", "4e", 0, 0, 0.2447], ["O", "8h", 0.1911, 0.2988, 0]], "relaxed_in": "r²SCAN", "starting_structure": "a calculated one, made by putting other elements into a structure from the Materials Project or the Crystallography Open Database and relaxing it with the learned potential PET-OMat"}, "values": {"mean_charges_e": {"Ca": 1.62, "Al": 2.6, "Nb": 2.85, "O": -1.45}, "mean_basin_volumes_Å3": {"Ca": 11.6, "Al": 3.1, "Nb": 8.5, "O": 12.7}}, "ground_state": {"method": "r²SCAN", "program": "our DFT code", "energy_above_hull_meV_per_atom": 15, "magnetic_order": "none"}, "notes_on_the_results": {"notes": ["The remaining notes are on the crystal's structure and ground state.", "The crystal lies 15 meV per atom above another structure of this formula, one from Alexandria in space group P2_1/c."]}, "run_times": {"this_property": ["Our DFT code, r²SCAN single point with Bader charges (10 atoms, 7×7×7 k-mesh): 13 s on 4 vCPUs (AMD EPYC)."]}}